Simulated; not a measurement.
{"material": "amorphous Zr₂Al₂O₇", "defect": "interstitial Cl", "method": "These results are calculated by density functional theory, in the hybrid HSE06 unless a key names another functional. The film is modelled by 6 periodic cells, with no surface, which were chosen from 8 for a low energy and a wide gap. First the learned potential PET-MAD-S 1.6 quenched them from the melt at about 60 K/ps, with springs to keep hot anions from pairing. r²SCAN then aged each by keeping whichever of over 100 local disturbances lowered it, and r²SCAN+rVV10 relaxed it to zero stress. Plain r²SCAN then relaxed its atoms once more. Each site is a random hollow of a cell. The film only relaxes about the defect, and isn't melted or annealed with it, so an impurity that was there during growth may be bonded otherwise. The search can move the defect by a bond or more, and to another place at each charge. Our plane-wave PAW DFT code relaxed each charge at fixed volume and spin, first in r²SCAN (500 eV) from distorted starts and from the neighbouring charges' structures, and then in HSE06 (450 eV) from the best of those, at Γ. Spin–orbit coupling and zero-point motion are left out. Charged cells have Kumagai and Oba's correction, and vertical levels that of Gake et al., both in our own code, with the film's dielectric constants from perturbation theory in r²SCAN, at Γ in one to three of its cells.", "known_error": "In our tests, mostly on vacancies, H and main-group guests in oxides and nitrides, a site's thermodynamic level in HSE06 moved by 0.05 eV in VASP at the same structures (root mean square), by 0.2 in a cell four times as large, and by 0.2 with 60% more starts, which moved a mean of six sites by 0.1. Most hardly moved, and a few by 1 eV or more. Those starts moved HSE06's vertical levels by 0.4 eV, and formation energies in both HSE06 and r²SCAN by 0.2, apart from two sites in Si₃N₄. Where we compared them, HSE06's gaps of such cells lay from about 1.5 eV under measured ones (SiO₂ and AlN) to about 1 over (Nb₂O₅), so whether a level near an edge is in a real film's gap isn't settled.", "check_against_measurements": "In HSE06, eleven vertical levels in amorphous oxides were 0.9 eV from measured absorption, photoemission and detrapping energies (root mean square), which misses our bar of 0.6, though an absorption also has the attraction that these leave out. The error in a change was 1.2 eV, against 2.1 for predicting none. HSE06's thermodynamic levels in two silicate glasses failed against redox potentials in melts: under 80% of pairs were in order, and changes were worse than predicting none. A melt compensates each charge and these cells don't, and the errors follow the defect's charge, by about 1 eV for each unit.", "definitions": "A level is the Fermi level at which two relaxed charges are equal in energy, whatever barrier lies between them. A vertical level keeps the atoms of its first charge, and has no attraction between electron and hole. Each method's edges are its own highest filled and lowest empty levels of the same cell with nothing added. They can be tail states, and they and the film's own traps can lie on the miscoordinated atoms that a fast quench leaves. U is the level at which a charge gains an electron less that at which it loses one. It is given only at sites where every carrier is on or beside the defect, so its mean needn't be the difference of the mean levels. A carrier counts as spread if under about half of it lies in a sphere of 15 atoms' volume. So small a cell can't hold a shallow, hydrogen-like state. A state with no unpaired electron is spin-restricted. Each method has its own state of each charge, which is the lowest that it found, except that one with a spread carrier has to be 0.7 eV lower to count, and one with a carrier trapped elsewhere 0.5 eV. Charges that weren't tried can be lower, as the film itself can trap further carriers. A bond is any contact within 0.45 Å of the covalent radii's sum that no third atom bridges at over 80°. Formation energies have the Fermi level at the method's own valence edge, and exchange atoms with Cl₂ molecules. They leave out what the glass itself gained, where undoing the defect shows a gain. An atom's spin or share is that in its Voronoi cell.", "charges_tried": ["+1", "0", "−1"], "site": "5 of 6", "place_angstrom": [2.62, 9.75, 6.1], "the_host_cells_atoms_by_number_of_bonds_in_r2scan": {"Al": {"4": 6, "5": 8, "6": 6}, "O": {"2": 1, "3": 45, "4": 22, "5": 2}, "Zr": {"5": 1, "6": 5, "7": 12, "8": 2}}, "structure_before_relaxing_made_from_the_r2scan_host": {"lattice_angstrom": [[10.869, -0.009, 0.049], [-0.009, 10.993, -0.006], [0.049, -0.006, 10.431]], "positions_angstrom": {"Al1": [4.54, 2.2, 2.85], "Al2": [7.23, 6.58, 1.4], "Al3": [8.77, 4.85, 7.53], "Al4": [7.01, 7.08, 8.87], "Al5": [2.07, 6.8, 0.19], "Al6": [7.71, 7.57, 6.02], "Al7": [2.4, 2.73, 5.15], "Al8": [10.61, 6.17, 1.85], "Al9": [3.78, 3.19, 8.09], "Al10": [0.81, 1.35, 6.95], "Al11": [2.2, 9.69, 9.17], "Al12": [6.32, 4.21, 2.94], "Al13": [1.89, 7.08, 7.37], "Al14": [0.9, 4.27, 7.18], "Al15": [6.48, 4.08, 9.86], "Al16": [10.73, 0.27, 9.33], "Al17": [2.63, 1.6, 0.32], "Al18": [9.0, 5.16, 4.29], "Al19": [6.86, 0.26, 3.56], "Al20": [4.09, 6.06, 8.89], "O21": [10.3, 10.08, 3.22], "O22": [1.22, 5.75, 6.29], "O23": [7.69, 0.36, 1.95], "O24": [5.91, 7.18, 5.48], "O25": [10.47, 1.78, 8.33], "O26": [1.42, 1.98, 3.73], "O27": [4.53, 3.98, 2.56], "O28": [4.63, 10.39, 7.67], "O29": [9.18, 8.86, 5.87], "O30": [0.25, 7.78, 7.9], "O31": [10.21, 2.39, 2.43], "O32": [8.55, 1.32, 4.14], "O33": [1.42, 8.1, 5.55], "O34": [4.32, 8.1, 2.23], "O35": [5.29, 10.44, 3.0], "O36": [7.63, 3.9, 8.44], "O37": [5.32, 7.36, 8.68], "O38": [1.88, 6.07, 2.02], "O39": [0.51, 9.73, 10.02], "O40": [10.82, 4.63, 1.04], "O41": [3.54, 6.63, 4.18], "O42": [6.42, 0.64, 5.35], "O43": [9.19, 2.91, 10.43], "O44": [3.74, 6.48, 6.97], "O45": [0.26, 7.19, 0.34], "O46": [8.87, 6.48, 2.0], "O47": [2.47, 8.55, 0.35], "O48": [7.41, 9.53, 4.18], "O49": [6.85, 8.86, 7.02], "O50": [2.08, 10.28, 2.38], "O51": [0.95, 1.31, 10.34], "O52": [6.52, 2.17, 9.91], "O53": [3.2, 10.86, 10.04], "O54": [3.78, 2.18, 9.52], "O55": [10.35, 4.6, 8.26], "O56": [3.42, 3.81, 6.41], "O57": [3.84, 1.22, 1.6], "O58": [3.95, 1.98, 4.45], "O59": [6.32, 2.14, 3.16], "O60": [8.75, 4.31, 5.85], "O61": [2.49, 1.23, 6.31], "O62": [0.74, 2.95, 6.05], "O63": [5.01, 1.94, 7.36], "O64": [8.09, 3.92, 3.42], "O65": [10.67, 5.2, 3.64], "O66": [2.02, 3.2, 0.94], "O67": [2.32, 4.39, 4.16], "O68": [6.96, 5.92, 10.2], "O69": [0.12, 7.64, 2.97], "O70": [9.61, 9.98, 8.11], "O71": [7.2, 0.06, 8.56], "O72": [9.12, 0.4, 10.19], "O73": [4.91, 4.48, 8.81], "O74": [3.83, 6.16, 0.27], "O75": [8.26, 1.65, 6.8], "O76": [1.89, 3.52, 8.45], "O77": [9.44, 9.06, 1.13], "O78": [2.25, 6.23, 8.94], "O79": [1.17, 10.76, 7.96], "O80": [8.04, 6.51, 7.5], "O81": [5.61, 10.26, 0.19], "O82": [6.89, 3.91, 1.23], "O83": [6.0, 4.2, 4.88], "O84": [10.73, 0.31, 5.83], "O85": [6.07, 6.02, 2.65], "O86": [2.76, 8.61, 7.89], "O87": [4.41, 9.47, 5.24], "O88": [7.09, 8.33, 1.95], "O89": [8.47, 6.82, 4.56], "O90": [7.97, 8.31, 9.63], "Zr91": [5.14, 0.71, 9.17], "Zr92": [10.55, 0.92, 3.88], "Zr93": [4.37, 0.57, 5.95], "Zr94": [3.9, 10.02, 1.46], "Zr95": [7.96, 10.5, 6.7], "Zr96": [8.28, 1.89, 8.83], "Zr97": [4.37, 5.26, 5.45], "Zr98": [0.68, 9.19, 1.63], "Zr99": [0.15, 9.37, 6.51], "Zr100": [9.99, 8.29, 9.5], "Zr101": [1.05, 3.66, 2.59], "Zr102": [7.61, 10.09, 0.36], "Zr103": [0.35, 3.29, 9.92], "Zr104": [8.88, 8.44, 3.13], "Zr105": [4.71, 8.46, 6.99], "Zr106": [7.42, 2.65, 5.23], "Zr107": [8.27, 2.4, 1.75], "Zr108": [3.98, 5.94, 2.19], "Zr109": [5.53, 8.5, 3.76], "Zr110": [1.43, 6.46, 4.34], "Cl111": [2.62, 9.75, 6.1]}}, "gap_in_hse06_ev": 4.98, "gap_in_r2scan_ev": 3.8, "levels": [{"charges": "+1/0", "above_valence_edge_in_hse06_ev": 1.37, "below_conduction_edge_in_hse06_ev": 3.61, "above_valence_edge_in_r2scan_ev": 0.34}, {"charges": "0/−1", "above_valence_edge_in_hse06_ev": 1.37, "below_conduction_edge_in_hse06_ev": 3.61, "above_valence_edge_in_r2scan_ev": 0.7}, {"charges": "+1/−1", "above_valence_edge_in_hse06_ev": 1.37, "below_conduction_edge_in_hse06_ev": 3.61, "above_valence_edge_in_r2scan_ev": 0.52}], "vertical_levels": [{"from_charge": "+1", "to_charge": "0", "above_valence_edge_in_hse06_ev": 4.63, "below_conduction_edge_in_hse06_ev": 0.34}, {"from_charge": "0", "to_charge": "−1", "above_valence_edge_in_hse06_ev": 3.14, "below_conduction_edge_in_hse06_ev": 1.83}], "u_by_charge_in_hse06_ev": {"0": 0.0}, "states_in_hse06": [{"charge": "+1", "unpaired_electrons": 0, "carriers": "on or beside the defect", "lowest_of_the_charges_tried_at_fermi_levels": "below 1.37 eV", "formation_energy_in_hse06_ev": -0.63, "formation_energy_in_r2scan_ev": -0.13, "correction_included_in_hse06_ev": 0.31, "bonds_of_the_added_Cl": "O at 1.69, Zr at 2.79 Å", "new_bonds_between_anions": ["O50–Cl111 at 1.69 Å"], "other_minima": [{"uncorrected_energy_over_this_in_hse06_ev": -0.4, "unpaired_electrons": 0, "carriers": "some trapped elsewhere in the film"}], "unpaired_electrons_tried_in_either_method": [0, 2], "starts": {"HSE06": 2, "r²SCAN": 20}, "largest_force_ev_per_angstrom": 0.02, "relaxed_positions_of_atoms_that_moved_over_0.15_angstrom": {"Al11": [2.19, 9.89, 8.93], "O26": [1.33, 2.06, 3.84], "O34": [4.47, 8.08, 2.23], "O47": [2.39, 8.56, 0.88], "O50": [1.47, 11.0, 2.18], "O78": [2.27, 6.36, 9.01], "Zr94": [4.11, 9.93, 1.36], "Cl111": [2.3, 10.27, 3.46]}}, {"charge": "0", "unpaired_electrons": 1, "carriers": "on or beside the defect", "formation_energy_in_hse06_ev": 0.74, "formation_energy_in_r2scan_ev": 0.21, "bonds_of_the_added_Cl": "Zr at 2.64, Zr at 2.72 Å", "atoms_with_most_spin": [{"atom": "O50", "spin": 0.69, "from_the_added_atom_angstrom": 2.5, "bonds": "Zr at 2.09, Al at 2.28, Zr at 2.36 Å"}, {"atom": "Cl111", "spin": 0.2}, {"atom": "O51", "spin": 0.11, "from_the_added_atom_angstrom": 4.7, "bonds": "Al at 1.81, Al at 1.82, Zr at 2.08 Å"}], "unpaired_electrons_tried_in_either_method": [1], "starts": {"HSE06": 1, "r²SCAN": 22}, "largest_force_ev_per_angstrom": 0.036, "relaxed_positions_of_atoms_that_moved_over_0.15_angstrom": {"Al11": [2.18, 9.9, 8.92], "Al16": [10.68, 0.23, 9.18], "Al17": [2.53, 1.46, 0.4], "O21": [10.19, 9.96, 3.32], "O34": [4.5, 8.08, 2.22], "O47": [2.39, 8.56, 0.85], "O50": [1.11, 11.28, 1.76], "O51": [0.93, 1.3, 10.1], "O66": [1.93, 3.07, 0.96], "O72": [9.11, 0.28, 10.09], "O79": [1.12, 10.79, 7.79], "O84": [10.76, 0.33, 5.67], "Zr92": [10.65, 0.88, 3.66], "Zr94": [4.05, 9.94, 1.42], "Zr99": [0.09, 9.39, 6.36], "Cl111": [2.29, 10.01, 3.5]}}, {"charge": "−1", "unpaired_electrons": 0, "lowest_of_the_charges_tried_at_fermi_levels": "above 1.37 eV", "formation_energy_in_hse06_ev": 2.11, "formation_energy_in_r2scan_ev": 0.91, "correction_included_in_hse06_ev": -0.08, "bonds_of_the_added_Cl": "Zr at 2.60, Zr at 2.65 Å", "unpaired_electrons_tried_in_either_method": [0], "starts": {"HSE06": 1, "r²SCAN": 10}, "largest_force_ev_per_angstrom": 0.018, "relaxed_positions_of_atoms_that_moved_over_0.15_angstrom": {"Al11": [2.16, 9.9, 8.93], "Al16": [10.7, 0.26, 9.17], "O21": [10.21, 9.84, 3.58], "O31": [10.18, 2.56, 2.52], "O34": [4.53, 8.05, 2.15], "O43": [9.22, 2.75, 10.44], "O47": [2.38, 8.59, 0.8], "O50": [0.64, 11.26, 1.85], "O51": [1.02, 1.34, 9.99], "O57": [3.74, 1.09, 1.65], "O70": [9.59, 10.08, 7.91], "O72": [9.12, 0.22, 10.06], "O78": [2.24, 6.38, 8.97], "O79": [1.12, 10.78, 7.77], "O84": [10.78, 0.36, 5.66], "O87": [4.57, 9.52, 5.29], "Zr92": [10.65, 0.87, 3.62], "Zr94": [4.03, 9.92, 1.4], "Zr98": [0.6, 9.37, 1.71], "Zr99": [0.04, 9.42, 6.29], "Cl111": [2.43, 9.81, 3.5]}}]}